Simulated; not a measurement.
{"formula": "Y2Ni2B2CN", "space_group": "P4mm", "property": "Bader charges", "method": {"name": "r²SCAN, with Bader's analysis of the density", "program": "our DFT code", "known_error": "In our tests on over 100 crystals, our DFT code's and VASP's mean charges of an element differed by 0.01 e in the median, and by about 0.3 e at most, in perchlorates, where our DFT code's match a calculation with all the electrons."}, "notes": ["A Bader charge is not an oxidation state: in a salt it's usually smaller, and in an alloy it also counts how the atoms share the space.", "Our own script averages the atoms' charges, and gives any maximum of the density on a bond between two like atoms of a non-metal or metalloid to those atoms.", "Electrons between the atoms, as in an electride, count as an atom's unless the density has a maximum there."], "structure": {"cell": {"a": 3.52, "c": 7.551}, "sites": [["Y", "1a", 0, 0, 0], ["Y", "1b", 0.5, 0.5, 0.3304], ["Ni", "2c", 0.5, 0, 0.6712], ["B", "1a", 0, 0, 0.5159], ["B", "1b", 0.5, 0.5, 0.823], ["C", "1a", 0, 0, 0.3177], ["N", "1b", 0.5, 0.5, 0.015]], "relaxed_in": "r²SCAN", "starting_structure": "a calculated one from the Open Quantum Materials Database"}, "values": {"mean_charges_e": {"Y": 1.89, "Ni": -0.18, "B": 0.5, "C": -2.3, "N": -2.11}, "mean_basin_volumes_Å3": {"Y": 13.0, "Ni": 12.0, "B": 6.6, "C": 16.0, "N": 14.3}}, "ground_state": {"method": "r²SCAN", "program": "our DFT code", "energy_above_hull_meV_per_atom": 3, "magnetic_order": "none"}, "run_times": {"this_property": ["Our DFT code, r²SCAN single point with Bader charges (8 atoms, 968 k-points): 28 s on 4 vCPUs (AMD EPYC)."]}}